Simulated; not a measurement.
{"formula": "Fe3Si2O8", "space_group": "P2_1/c", "property": "orbital make-up of the electronic states", "method": {"name": "r²SCAN+U (U = 2.5 eV on Fe), with Löwdin's projections of the states", "program": "our DFT code", "known_error": "In our tests on eleven compounds of Cr to Ni, VASP's U, which acts on other orbitals than our DFT code's, gave the d states 1 to 9 points more of the valence edge, in one made the lowest empty state another band's, and moved the d states' centre up by up to 0.4 eV and the anion's p down by up to 0.6 in the five where those were compared, while another choice of orbitals often changes a share by 10 to 60% of itself."}, "notes": ["Our DFT code projects the states on free atoms' orbitals, made orthogonal by Löwdin's method, and our own script averages over energy, so counts and shares are approximate.", "A shell's centre is the mean energy of the middle 80% of its filled states, over all its element's atoms, and its marks are the means around their 10% and 90% points. Its count includes its share of the bonds, so a formally empty shell has one too.", "What a shell has below the lowest energy that is counted, as in the 2s bands of N, O and F, is left out, so its count can be short.", "Energies are from the valence-band top, and states are counted down to −12 eV. A shell may have gaps between its marks, so its centre is a mean and needn't be a level. Weight in a distant band can pull a mark far out, and the centre too.", "The U lowers the filled states of the shell that it acts on and raises the empty ones, so these figures depend on its size.", "The shares of the highest filled and the lowest empty state are means over any states that are degenerate with them. Those within 0.3 eV can differ, since a flatter band nearby can outweigh that state.", "The rest of the states lies in shells that aren't named, such as most elements' outer s, or in no orbital, as between the atoms. Most metals' empty p shells aren't projected on, so their neighbours' counts and shares take in part of that weight.", "The remaining notes are on the crystal's structure and ground state.", "In our tests on oxides, the gap in r²SCAN with a U missed measured ones by 0.5 eV on average, and was about as often too wide as too narrow.", "r²SCAN+U can choose the wrong magnetic order, or give one to a crystal that really has none."], "caution": "The crystal's structure or ground state is in some doubt; see the notes after the results.", "values": {"filled_shells": {"Fe 3d": {"electrons_per_atom": 5.8, "centre_eV": -5.7, "lower_mark_eV": -8.3, "upper_mark_eV": -1.4}, "Si 3p": {"electrons_per_atom": 0.9, "centre_eV": -5.73, "lower_mark_eV": -7.8, "upper_mark_eV": -3.3}, "O 2p": {"electrons_per_atom": 5.2, "centre_eV": -4.3, "lower_mark_eV": -7.4, "upper_mark_eV": -2.1}}, "shares_within_0.3_eV_of_the_valence_band_top_percent": {"Fe 3d": 93, "O 2p": 5, "the rest": 2}, "shares_within_0.3_eV_of_the_conduction_band_bottom_percent": {"Fe 3d": 91, "O 2p": 7, "Si 3p": 1, "the rest": 1}, "shares_of_the_highest_filled_state_percent": {"Fe 3d": 91, "O 2p": 7, "the rest": 2}, "shares_of_the_lowest_empty_state_percent": {"Fe 3d": 92, "O 2p": 5, "Si 3p": 1, "the rest": 2}}, "structure": {"cell": {"a": 5.808, "b": 4.834, "c": 10.199, "beta": 91.19}, "sites": [["Fe", "2a", 0, 0, 0], ["Fe", "4e", 0.2599, 0.0015, 0.7267], ["Si", "4e", 0.249, 0.5561, 0.9035], ["O", "4e", 0.0296, 0.7216, 0.8296], ["O", "4e", 0.2357, 0.2241, 0.8938], ["O", "4e", 0.2408, 0.6695, 0.0531], ["O", "4e", 0.4556, 0.695, 0.8183]], "relaxed_in": "r²SCAN+U (U = 2.5 eV on Fe)", "starting_structure": "a calculated one from the Materials Project"}, "ground_state": {"method": "r²SCAN+U", "program": "our DFT code", "energy_above_hull_meV_per_atom": 44, "magnetic_order": "antiferromagnetic"}, "notes_on_the_results": {"notes": ["The remaining notes are on the crystal's structure and ground state.", "The electrons with a U may settle in several states, and this is the lowest that a search found in this cell."]}, "run_times": {"this_property": ["Our DFT code, r²SCAN+U single point with density of states (26 atoms, 75 k-points, 720-point k-mesh for the density of states, spin-polarised): 2.8 min on 16 vCPUs (AMD EPYC)."]}}